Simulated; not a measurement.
{"formula": "PuBr3·6H2O", "space_group": "P2/c", "property": "a calculation that gave no result", "of": {"calculation": "the phonons' Boltzmann equation", "settings": {"functional": "r2SCAN", "temperature": 300, "grain": 100}}, "method": {"name": "the phonons' Boltzmann equation, for the crystal as relaxed in r²SCAN+rVV10", "program": "dft"}, "notes": ["The remaining notes are on the crystal's structure and ground state.", "A partly filled 5f shell has several states in r²SCAN, and a calculation can end in one that is up to 0.1 eV per atom above the lowest, with another gap and another ranking of the magnetic orders.", "r²SCAN puts the filled 5f levels of plutonium too high and the empty ones too low, so the real gap may be much wider than r²SCAN's, as it was by 1.5 to 2 eV in our tests of three dioxides.", "With spin–orbit coupling a gap in r²SCAN+rVV10 is usually too narrow, so it needn't be nearer the real one than the gap without.", "r²SCAN+rVV10 can choose the wrong magnetic order, or give one to a crystal that really has none."], "caution": "The crystal's structure or ground state is in some doubt; see the notes after the results.", "structure": {"cell": {"a": 8.138, "b": 6.692, "c": 12.533, "beta": 127.39}, "sites": [["Pu", "2e", 0, 0.1772, 0.25], ["O", "4g", 0.0559, 0.4318, 0.1372], ["O", "4g", 0.2676, 0.0661, 0.2271], ["O", "4g", 0.3321, 0.3175, 0.4363], ["H", "4g", 0.0279, 0.4455, 0.8947], ["H", "4g", 0.1949, 0.4757, 0.1716], ["H", "4g", 0.2502, 0.0957, 0.1441], ["H", "4g", 0.3304, 0.0661, 0.7536], ["H", "4g", 0.3707, 0.3436, 0.5256], ["H", "4g", 0.459, 0.2675, 0.4531], ["Br", "2f", 0.5, 0.6334, 0.25], ["Br", "4g", 0.2087, 0.161, 0.9507]], "relaxed_in": "r²SCAN+rVV10", "starting_structure": "a measured one from the Crystallography Open Database"}, "ground_state": {"method": "r²SCAN+rVV10", "program": "dft", "energy_above_hull_meV_per_atom": 0, "magnetic_order": "ferromagnetic", "kind_of_order_is_decided_in_this_method": false}, "notes_on_the_results": {"notes": ["The conductivity isn't settled, since in 1 of the first 2 pairs of displaced supercells the electrons settled with other magnetic moments than the crystal's at rest.", "The remaining notes are on the crystal's structure and ground state.", "The ground state's moments on plutonium are the spins alone, without the orbital moments that spin–orbit coupling brings. The real moments on plutonium, and their order, may be quite different, or they may vanish.", "The magnetic order is undecided, since the lowest states are too close to rank with confidence."]}, "run_times": {"this_calculation": ["Drawing of randomly displaced supercells: 7 s on 4 vCPUs (Intel Xeon).", "r²SCAN+rVV10 single point, with its SCF unconverged, 2 runs (220 atoms, 4 k-points, spin-polarised): 43 min each on 16 vCPUs (Intel Xeon).", "r²SCAN+rVV10 single point (220 atoms, 4 k-points, spin-polarised): 1.9 h on 32 vCPUs (Intel Xeon).", "r²SCAN+rVV10 single point, 2 runs (132 atoms, 4 k-points, spin-polarised): 28 to 48 min each on 16 vCPUs.", "r²SCAN+rVV10 single point, unfinished (220 atoms, 4 k-points, spin-polarised): 5.0 h on 32 vCPUs (Intel Xeon).", "Together these used 264 vCPU-hours."]}}